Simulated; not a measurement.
{"formula": "AgCuGa2Te2Se2", "space_group": "C2", "property": "point defect", "of": {"defect": "N on Se's site"}, "method": {"name": "r²SCAN+rVV10 supercell at one k-point, searched from several starting structures in PBEsol, corrected for its size, and set against HSE06's band edges", "program": "VASP 6.6.1, with our DFT code for the band edges and the permittivity, and pydefect 0.10.1 for the correction", "known_error": "Twenty-four acceptors' levels were 0.26 eV from measured ones on average, and mostly too deep; formation energies were 0.5 eV off for Schottky and Frenkel pairs, nearly all in halides, and a like calculation of neutral oxygen vacancies was 0.8 eV off."}, "notes": ["Charges from +1 to −1 were calculated, in a supercell of 48 atoms whose images lie 11.1 Å apart. There, at one mean-value k-point, away from Γ, VASP relaxed nine defect structures with PBEsol, and then, with r²SCAN+rVV10, the best at each charge that the defect held. A relaxation stops, often at its first step in the second functional, once it is predicted to gain under 4 meV more in the first or 8 meV in the second, and that gain is counted. One that runs out of steps may have up to 50 meV left. The size correction (after Kumagai and Oba) uses a static permittivity of 12.0 to 12.6 by axis.", "N₂ is taken as no richer than at 1000 K and 1 bar, and all else is at 0 K.", "Only the nearest neighbours are listed, so longer bonds may be left out.", "The remaining notes are on the crystal's structure and ground state.", "r²SCAN+rVV10 puts Cu's and Ag's filled d levels too high, so such a compound's gap is typically 0.6 to 1.1 eV too narrow, and can close.", "With spin–orbit coupling a gap in r²SCAN+rVV10 is usually too narrow, so it needn't be nearer the real one than the gap without."], "caution": "Some of these results are doubtful; see the notes after them.", "structure": {"cell": {"a": 8.38, "b": 11.56, "c": 5.911, "beta": 134.21}, "sites": [["Ag", "2a", 0, 0, 0], ["Cu", "2b", 0, 0.7792, 0.5], ["Ga", "2a", 0, 0.5096, 0], ["Ga", "2b", 0, 0.2717, 0.5], ["Te", "4c", 0.2378, 0.6477, 0.9853], ["Se", "4c", 0.2315, 0.3855, 0.466]], "relaxed_in": "r²SCAN+rVV10", "starting_structure": "a calculated one from the Materials Project"}, "values": {"host_band_gap_eV": 1.19, "stable_charges": [0, -1], "transition_levels": [{"charges": "0/-1", "above_valence_band_eV": 0.04, "below_conduction_band_eV": 1.15, "kind": "shallow acceptor"}], "formation_energy_with_fermi_level_at_valence_band_top_eV": {"0": 2.56, "-1": 2.6}, "formation_energy_with_fermi_level_in_mid_gap_eV": 2.0, "growth_for_these_energies": {"favours_the_defect": "most", "chemical_potentials_from_elements_at_0_K_eV": {"N": -1.03, "Se": -0.82}, "in_equilibrium_with": ["the phases into which the crystal would decompose, in its place", "elemental Ag", "N₂ gas at 1000 K and 1 bar", "solid AgGaTe₂ from the Materials Project", "solid CuGaSe₂ from the Materials Project", "solid GaSe from the Materials Project", "solid CuGaTe₂ from the Materials Project"]}}, "ground_state": {"method": "r²SCAN+rVV10", "program": "our DFT code", "energy_above_hull_meV_per_atom": 34, "magnetic_order": "none"}, "notes_on_the_results": {"notes": ["Aligned by the mean electrostatic potential, HSE06's valence-band top lies 0.37 eV below r²SCAN+rVV10's, and its conduction-band bottom 0.23 eV above r²SCAN+rVV10's, whose gap is 0.59 eV with the supercell's settings. These values leave out spin–orbit coupling, which narrows the ground state's gap by 0.12 eV. Unless it is said below, a deep level stays put while those edges move, so its depth changes by that edge's shift.", "The level (0/−1) is shallow: no deeper state of its hole was found by a search that began in PBEsol, and a hydrogen-like model with a calculated band mass of 0.5 free-electron masses binds it by roughly 0.045 eV.", "At a charge of −1, it has 2 Ga at 1.92 Å, 1 Cu at 1.92 Å and 1 Ag at 2.23 Å, where Se had 2 Ga at 2.45 Å, 1 Cu at 2.45 Å and 1 Ag at 2.62 Å, and lies 0.4 Å off the site, and one Cu atom has moved 1.0 Å towards the defect's site.", "These energies put the crystal 34 meV per atom above its competing phases of other formulas, so it is taken as level with them, which narrows the chemical potentials' range or fixes them.", "With the Fermi level at the valence-band top, the formation energy is 4.22 eV at a charge of +1. By these runs that charge is never stable, and in a larger cell the defect may not keep it."]}, "run_times": {"this_property": ["Our DFT code, r²SCAN single point, 2 runs (8 atoms): 11 s (48 k-points) and 45 s (200 k-points) on 4 vCPUs (Intel Xeon).", "Our DFT code, r²SCAN single point with band energies, 3 runs (8 atoms): from 13 s (112 k-points, bands at 4 k-points) to 39 s (120 k-points, bands at 180 k-points) on 4 vCPUs, summing to 75 s.", "Our DFT code, HSE06 single point with band energies (8 atoms, 75 k-points, bands at 2 k-points): 1.9 min on 16 vCPUs (Intel Xeon 6975P-C).", "Our DFT code, r²SCAN DFPT Γ-point phonons, permittivity and Born charges with their ground state (8 atoms, 200 k-points, further k-points of its own for the field's response): 2.9 min on 16 vCPUs (AMD EPYC).", "pydefect, finite-size charge corrections, 8 runs: 1 to 2 s each on 4 vCPUs (AMD EPYC), summing to 9 s.", "Its runs, timed or not, include those on the perfect crystal, and any on an element, but not those behind its hull of competing phases."]}}